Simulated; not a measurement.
{"formula": "Al2Se3", "space_group": "Cc", "property": "doping limits", "method": {"name": "r²SCAN supercells of the charged native defects, at one k-point, corrected for their size, and set against HSE06's band edges", "program": "VASP 6.6.1, with our DFT code for the band edges and the permittivity, and pydefect 0.10.1 for the correction", "known_error": "Where two crystals' limits differed by 0.75 eV or more, the one with the lower value had reached the higher measured carrier density in 26 of 26 p-type pairs, mostly against three oxides, and 36 of 47 n-type ones, and in wide gaps the limits can be too hopeful by 0.7 eV or more."}, "notes": ["The limits are from vacancies of Al and Se; interstitial Al and Se; the antisites Se on Al and Al on Se. Net charges are in brackets, with any spin. With its electrons paired, each is taken at its usual charges, or, if it has none, at growing charges of both signs, up to one that is too great for it, and beyond 4 only as far as its ions' full charges lead. Unpaired electrons are tried where one of those states has a level for them. A listed state needn't be the defect's stable one anywhere in the gap, and at a high charge may include carriers that the host traps beside it. The supercell has 50 atoms, and its images lie 10.2 Å apart. There, at one mean-value k-point, away from Γ, VASP relaxed 61 defect structures with PBEsol, and then, with r²SCAN, each defect's best at each charge that it held. A relaxation stops, often at its first step in the second functional, once it is predicted to gain under 4 meV more in the first or 8 meV in the second, and that gain is counted. One that runs out of steps may have up to 50 meV left. The size correction (after Kumagai and Oba) uses a static permittivity of 7.2 to 10.3 by axis.", "A limit is the Fermi level at which the first of these native defects costs nothing, and says nothing of whether a dopant dissolves or is shallow.", "The remaining notes are on the crystal's structure and ground state.", "The gap in r²SCAN is typically 20 to 30% too narrow, by our tests."], "values": {"host_band_gap_eV": 2.89, "p_type_limit_above_valence_band_eV": -0.1, "n_type_limit_below_conduction_band_eV": 0.52, "growth_for_these_limits": "the best for each doping"}, "structure": {"cell": {"a": 11.824, "b": 6.78, "c": 7.392, "beta": 121.09}, "sites": [["Al", "4a", 0, 0.0657, 0], ["Al", "4a", 0.1589, 0.4035, 0.4879], ["Se", "4a", 0.0292, 0.4139, 0.1035], ["Se", "4a", 0.2021, 0.0889, 0.6288], ["Se", "4a", 0.3628, 0.4112, 0.1152]], "relaxed_in": "r²SCAN", "starting_structure": "a measured one from the Crystallography Open Database"}, "ground_state": {"method": "r²SCAN", "program": "our DFT code", "energy_above_hull_meV_per_atom": 0, "magnetic_order": "none"}, "notes_on_the_results": {"notes": ["Aligned by the mean electrostatic potential, HSE06's valence-band top lies 0.35 eV below r²SCAN's, and its conduction-band bottom 0.03 eV above r²SCAN's, whose gap is 2.51 eV with the supercell's settings. The chemical potentials are bounded by the crystal's competing phases, calculated in our DFT code with r²SCAN at 0 K. Any lower form of its own formula is ignored.", "p-type limit: −0.10 eV, counted from the valence-band top into the gap, and so inside the band. Only with the Fermi level there would interstitial Al (3+) cost nothing. In a gap this wide, the error in that edge leaves it open whether p-type doping is hindered. This is in the growth that favours p-type doping most, with chemical potentials, counted from the elements at 0 K, of −2.51 eV for Al and 0.00 eV for Se, in equilibrium with elemental Se.", "In that growth, with the Fermi level at the valence-band top, the formation energies, in the order in which the donors would pin it, are 0.31 eV for interstitial Al (3+), 1.37 eV for the Se vacancy (2+), 4.74 eV for Al on Se (5+), 2.00 eV for interstitial Al (2+, spin 1/2), 6.19 eV for Al on Se (6+, spin 1/2), 1.18 eV for Se on Al (+), 4.73 eV for Al on Se (4+, spin 1/2), 3.96 eV for Al on Se (3+), 4.25 eV for Al on Se (2+, spin 1/2), 3.22 eV for the Se vacancy (+, spin 1/2) and 4.64 eV for Al on Se (+). Where a defect costs more at a greater charge, by these energies it never takes that charge with the Fermi level in the gap. Interstitial Al (3+) has 4 Se at 2.39 to 2.49 Å, and one Al atom has moved 1.1 Å away from it.", "n-type limit: 0.52 eV, counted from the conduction-band bottom into the gap. With the Fermi level there, the Al vacancy (3−) costs nothing. This is in the growth that favours n-type doping most, with chemical potentials, counted from the elements at 0 K, of −0.19 eV for Al and −1.55 eV for Se, in equilibrium with solid Al₇Se₁₀ (structure by analogy). The limit depends on how stable solid Al₇Se₁₀ really is, for which only a predicted structure was used.", "In that growth, with the Fermi level at the conduction-band bottom, the formation energies, in the order in which the acceptors would pin it, are −1.55 eV for the Al vacancy (3−), 0.33 eV for the Se vacancy (2−), 0.56 eV for interstitial Se (2−), 1.49 eV for Al on Se (3−), 1.28 eV for Al on Se (2−, spin 1/2), 1.05 eV for the Se vacancy (−, spin 1/2), 1.34 eV for Al on Se (−) and 2.07 eV for interstitial Se (−, spin 1/2). Where a defect costs more at a greater charge, by these energies it never takes that charge with the Fermi level in the gap. For interstitial Se (3−) there is only a rough estimate from PBEsol, by which it would pin the Fermi level later. Around the Al vacancy (3−), one Al atom nearby moves 1.3 Å, to lie between two empty sites, and then has 4 Se at 2.35 to 2.51 Å.", "HSE06 often falls short in a gap this wide. DD-RSH-CAM, a hybrid whose exact exchange follows the crystal's screening in r²SCAN, puts the band edges 3.5 eV apart, by our DFT code and without spin–orbit coupling. With its edges in place of HSE06's, the same defects would give a p-type limit of 0.17 eV and an n-type limit of 0.85 eV. In our tests on four oxides and nitrides, published n-type limits lay within about 0.2 eV of DD-RSH-CAM's, and three p-type ones between the two hybrids'.", "Se on Al (3+), Se on Al (2+) and the Al vacancy (2−) are left out, since each doesn't hold that charge here, and takes electrons from the valence band or from distant atoms. Whether a defect holds a charge was tested only in PBEsol or r²SCAN, so a state that is left out might be held with the Fermi level between r²SCAN's band edge and HSE06's. The p-type limit lies beyond r²SCAN's own band edge, so such a state could pin the Fermi level sooner."]}, "run_times": {"this_property": ["Our DFT code, r²SCAN single point (10 atoms, 36 k-points): 8 s on 4 vCPUs (AMD EPYC).", "Our DFT code, HSE06 single point with band energies (10 atoms, 36 k-points, bands at 5 k-points): 94 s on 16 vCPUs (AMD EPYC).", "Our DFT code, r²SCAN single point with band energies (10 atoms, 75 k-points, bands at 4 k-points): 13 s on 4 vCPUs (AMD EPYC).", "Our DFT code, r²SCAN DFPT Γ-point phonons, permittivity and Born charges with their ground state (10 atoms, 60 k-points, further k-points of its own for the field's response): 46 s on 16 vCPUs (AMD EPYC).", "pydefect, finite-size charge corrections, 80 runs: 2 to 4 s each on 4 vCPUs (AMD EPYC), summing to 3.1 min.", "Our DFT code, r²SCAN DFPT permittivity and Born charges with their ground state (10 atoms, 60 k-points, further k-points of its own for the field's response): 26 s on 16 vCPUs (AMD EPYC).", "Our DFT code, RPA@r²SCAN dielectric matrix at one q-point with its ground state (10 atoms, 4 k-points, 1,058 empty bands, 150 eV screening cutoff): 30 s on 16 vCPUs (AMD EPYC).", "Our DFT code, DD-RSH-CAM single point (10 atoms, 36 k-points): 71 s on 16 vCPUs (AMD EPYC).", "Our DFT code, DD-RSH-CAM's screened stand-in single point with band energies (10 atoms, 36 k-points, bands at 5 k-points): 2.0 min on 16 vCPUs (AMD EPYC).", "Its runs, timed or not, include those on the perfect crystal, and any on an element, but not those behind its hull of competing phases."]}}